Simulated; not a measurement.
{"formula": "CaGe4O9", "space_group": "C2", "property": "point defect", "of": {"defect": "Pm on Ca's site"}, "method": {"name": "r²SCAN supercell at one k-point, searched from several starting structures in PBEsol, corrected for its size, and set against HSE06's band edges, with the 4f electrons of Pm held in the core, as many as Pm³⁺ has", "program": "VASP 6.6.1, with our DFT code for the band edges and the permittivity, and pydefect 0.10.1 for the correction", "known_error": "This sort of defect wasn't checked systematically, but donors' levels deeper than 0.1 eV were 0.4 eV from measured ones on average, and anion vacancies' 0.6 eV; any level at which the 4f shell of Pm gains or loses an electron is missing, and so is any charge that needs one; formation energies were 0.5 eV off for Schottky and Frenkel pairs, nearly all in halides, and a like calculation of neutral oxygen vacancies was 0.8 eV off."}, "notes": ["Charges from +1 to −1 were calculated, in a supercell of 70 atoms whose images lie 10.1 Å apart. There, at one mean-value k-point, away from Γ, VASP relaxed eleven defect structures with PBEsol, and then, with r²SCAN, the best at each charge that the defect held. A relaxation stops, often at its first step in the second functional, once it is predicted to gain under 4 meV more in the first or 8 meV in the second, and that gain is counted. One that runs out of steps may have up to 50 meV left. The size correction (after Kumagai and Oba) uses a static permittivity of 11.2 to 12.0 by axis.", "The remaining notes are on the crystal's structure and ground state.", "The gap in r²SCAN is typically 20 to 30% too narrow, by our tests."], "caution": "Some of these results are doubtful; see the notes after them.", "values": {"host_band_gap_eV": 5.17, "stable_charges": null, "transition_levels": [{"charges": "+1/0", "above_valence_band_eV": null, "below_conduction_band_eV": null}, {"charges": "0/-1", "above_valence_band_eV": null, "below_conduction_band_eV": null}], "formation_energy_with_fermi_level_at_valence_band_top_eV": {"+1": -3.53, "0": null, "-1": 5.86}, "formation_energy_with_fermi_level_in_mid_gap_eV": -0.94, "growth_for_these_energies": {"favours_the_defect": "most", "chemical_potentials_from_elements_at_0_K_eV": {"Pm": -5.77, "Ca": -4.64}, "in_equilibrium_with": ["the phases into which the crystal would decompose, in its place", "elemental Ge", "solid GeO₂ from the Materials Project", "solid CaGe₂O₅ from the Materials Project", "solid Pm₂Ge₂O₇ (structure by analogy)"]}, "unpaired_electrons_outside_4f_shells": {"+1": 0, "0": 1, "-1": 0}}, "structure": {"cell": {"a": 7.208, "b": 11.119, "c": 4.715, "beta": 116.13}, "sites": [["Ca", "2a", 0, 0, 0], ["Ge", "2a", 0, 0.6865, 0], ["Ge", "2b", 0, 0.5105, 0.5], ["Ge", "4c", 0.2249, 0.286, 0.3173], ["O", "2a", 0, 0.2295, 0], ["O", "4c", 0.1051, 0.8168, 0.8467], ["O", "4c", 0.1441, 0.5718, 0.8755], ["O", "4c", 0.2017, 0.4211, 0.4918], ["O", "4c", 0.2218, 0.6731, 0.4023]], "relaxed_in": "r²SCAN", "starting_structure": "a calculated one from the Open Quantum Materials Database"}, "ground_state": {"method": "r²SCAN", "program": "our DFT code", "energy_above_hull_meV_per_atom": 27, "magnetic_order": "none"}, "notes_on_the_results": {"notes": ["Aligned by the mean electrostatic potential, HSE06's valence-band top lies 0.84 eV below r²SCAN's, and its conduction-band bottom 0.33 eV above r²SCAN's, whose gap is 4.00 eV with the supercell's settings. Unless it is said below, a deep level stays put while those edges move, so its depth changes by that edge's shift.", "At a charge of +1, it has 7 O at 2.39 to 2.52 Å, where Ca had 7 O at 2.39 to 2.57 Å. At a charge of −1, it has 7 O at 2.33 to 2.59 Å, where Ca had 7 O at 2.39 to 2.57 Å, and one O atom has moved 0.8 Å off its site. At a charge of 0 the defect has the localised electron. 36% of its orbital is on one Ge, with 44% in all on three O nearby. The Ge's 4 bonds to O, of 1.76 to 1.79 Å, lengthen by between 0.06 and 0.15 Å. The Ge moves 0.33 Å relative to those neighbours.", "These energies put the crystal 27 meV per atom above its competing phases of other formulas, which is within the functional's error, so it is taken as level with them, which narrows the chemical potentials' range or fixes them.", "The following capture's numbers are only for information, and aren't settled, since the energy of one of its two charges isn't. At a charge of 0 the defect can capture a hole from the valence-band top, which frees 4.63 eV. The atoms then move, by 5.1 amu^½ Å in mass-weighted distance, and give 2.24 eV to phonons, so the emission peaks at 2.39 eV. Of that relaxation, 0.41 eV is the correction for the cell's size, mostly for the ions' polarisation beyond it. The motion and its forces are only those within the cell. By the forces that set off that motion, the phonons' mean energy is 55 meV, and so the Huang–Rhys factor is 41. That makes the band 0.82 eV wide at half its height in the cold, and 0.93 eV at 300 K. The two states' parabolas cross 0.64 eV up, which is the classical barrier to capture without light. Any error in HSE06's gap passes into these energies.", "The 4f electrons of Pm are held in the core, so any band edge, level or trapping that they would bring is left out. At a charge of −1 the extra electrons spread widely from each of the search's usual starting structures that settled in PBEsol, whose conduction band lies too low. So four distorted starting structures were relaxed again at a k-point where that band lies 0.73 eV higher. The lowest structure that kept those electrons localised was relaxed in r²SCAN at the usual k-point, and kept them there too.", "At a charge of 0 the electron is loosely trapped. In our tests such ones came out up to 1.1 eV deeper than in HSE06, so that charge's energy and levels aren't settled.", "These numbers aren't settled, and are only for information. The charges that came out stable are +1, 0 and −1. With the Fermi level at the valence-band top, the formation energy came out at 1.11 eV at a charge of 0. A localised carrier's energy is from an orbital of the distorted cell without it, and moves with its band edge from r²SCAN to HSE06. Counted from the valence-band top, the runs put the level (+1/0) at 4.63 eV and the level (0/−1) at 4.75 eV.", "O₂ is taken as no richer than at 1000 K and 1 bar, and all else is at 0 K. With the Fermi level less than 3.53 eV above the valence-band top its energy is below zero, so it would form until it had pushed the Fermi level back.", "Only the nearest neighbours are listed, so longer bonds may be left out. HSE06 often makes so wide a gap too narrow, by a few tenths of an eV or, in the widest, by over 2 eV, so levels may lie further from one edge or both than is given, and one just inside the true gap may be missed. The edges' error also passes into the formation energies of charged states, and of those with a shallow or localised carrier."]}, "run_times": {"this_property": ["Our DFT code, r²SCAN single point (14 atoms, 60 k-points): 13 s on 4 vCPUs (AMD EPYC).", "Our DFT code, HSE06 single point with band energies (14 atoms, 36 k-points, bands at 3 k-points): 48 s on 16 vCPUs (AMD EPYC).", "Our DFT code, r²SCAN single point with band energies (14 atoms, 105 k-points, bands at 4 k-points): 20 s on 4 vCPUs (AMD EPYC).", "Our DFT code, r²SCAN DFPT Γ-point phonons, permittivity and Born charges with their ground state (14 atoms, 60 k-points, further k-points of its own for the field's response): 36 s on 16 vCPUs (AMD EPYC).", "pydefect, finite-size charge corrections, 16 runs: 2 to 3 s each on 4 vCPUs (AMD EPYC), summing to 34 s.", "Its runs, timed or not, include those on the perfect crystal, and any on an element, but not those behind its hull of competing phases."]}}